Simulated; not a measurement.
{"formula": "Co2NiPt", "space_group": "P4/mmm", "property": "band gap", "method": {"name": "HSE06, without phonons or spin–orbit coupling", "program": "dft", "known_error": "In our tests HSE06 closed several narrow gaps, of up to 0.3 eV, and an optical one of 0.75 eV. A zero can also be false where the real crystal has a lower symmetry."}, "notes": ["The remaining notes are on the crystal's structure and ground state.", "r²SCAN puts the magnetic metals Cr, Fe and Co too low in energy beside many of their compounds, so one that has been made can seem unstable, most of all where that element is among its competing phases.", "r²SCAN can give a metal moments that are too large, or that the real one lacks, and can choose the wrong order."], "structure": {"cell": {"a": 3.593, "c": 3.732}, "sites": [["Co", "2e", 0, 0.5, 0.5], ["Ni", "1a", 0, 0, 0], ["Pt", "1c", 0.5, 0.5, 0]], "relaxed_in": "r²SCAN", "starting_structure": "a calculated one from the Alexandria database"}, "values": {"band_gap_eV": 0.0}, "ground_state": {"method": "r²SCAN", "program": "dft", "energy_above_hull_meV_per_atom": 16, "band_gap_eV": 0.0, "band_gap_with_spin_orbit_eV": 0.0, "magnetic_order": "ferromagnetic"}, "notes_on_the_results": {"notes": ["Neither spin has a gap at the Fermi level in HSE06.", "The remaining notes are on the crystal's structure and ground state.", "The crystal lies 16 meV per atom above another structure of this formula, one from our own calculations in space group Cmcm."]}, "run_times": {"this_property": ["HSE06 single point with band energies (4 atoms, 384 k-points, bands at 7 k-points, spin-polarised): 28 s on 16 vCPUs (AMD EPYC).", "HSE06 single point (4 atoms, 384 k-points, spin-polarised): 12 s on 16 vCPUs (AMD EPYC).", "Together these used 11 vCPU-minutes."]}}